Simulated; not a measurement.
{"formula": "FeP4", "space_group": "C2/c", "property": "refractive index and optical absorption", "method": {"name": "r²SCAN by independent particles, moved to HSE06's gap, without excitons, local fields, phonons or spin–orbit coupling", "program": "dft", "known_error": "In our tests on 54 crystals with direct gaps over 1.2 eV, it missed the refractive index measured below the gap by 3% on average, while Abbe numbers were about a quarter too high, and absorption near the edge was often only half the measured."}, "notes": ["The onsets share the error of HSE06's gap. In our tests on eight compounds of Cr, Fe, Co or Ni without moments, HSE06's gap was always wider than the measured one, by 0.5 to 2.3 eV, about as much as it lay above plain r²SCAN's.", "Coordinates of k are in the reciprocal axes of the conventional cell.", "The remaining notes are on the crystal's structure and ground state.", "A crystal with this formula and space group has been made, but this one began from another, predicted structure, and needn't have the same arrangement of atoms.", "r²SCAN puts the magnetic metals Cr, Fe and Co too low in energy beside many of their compounds, so one that has been made can seem unstable, most of all where that element is among its competing phases."], "caution": "Some of these results are doubtful; see the notes after them.", "structure": {"cell": {"a": 5.044, "b": 10.387, "c": 6.044, "beta": 113.4}, "sites": [["Fe", "4e", 0, 0.0869, 0.25], ["P", "8f", 0.2325, 0.2648, 0.8143], ["P", "8f", 0.2438, 0.4316, 0.3368]], "relaxed_in": "r²SCAN", "starting_structure": "a calculated one from the Alexandria database"}, "values": {"refractive_index_at_long_wavelengths": 3.62, "electronic_permittivity": 13.1, "refractive_index_at_589_nm": 4.12, "refractive_index_at_589_nm_by_polarisation": {"along b": 3.91, "at 7° from a": 3.93, "nearly perpendicular to the ab plane": 4.5}, "birefringence_at_long_wavelengths": 0.223, "birefringence_at_589_nm": 0.587, "abbe_number": null, "onset_of_direct_absorption_at_1_per_μm_eV": 2.29, "onset_above_band_gap_eV": 0.38, "onset_of_direct_absorption_at_10_per_μm_eV": 2.47, "direct_absorption_at_589_nm_per_μm": 0, "efficiency_of_an_ideal_solar_cell_0.5_μm_thick_by_direct_absorption_percent": 14.2}, "ground_state": {"method": "r²SCAN", "program": "dft", "energy_above_hull_meV_per_atom": 14, "magnetic_order": "none"}, "notes_on_the_results": {"notes": ["Every transition is moved up by 0.98 eV, which makes the least direct gap 2.18 eV, as in HSE06. The band gap in HSE06 is 1.91 eV, and without phonons nothing is absorbed between the two.", "The transition across r²SCAN's least direct gap, at a point near k = (0.44, 0.02, 0.06), is weak: its Kane energy 2|p|²/m is 0.05 eV, as a mean over polarisations. The first transition at that point whose mean Kane energy is 1 eV or more lies 0.69 eV higher.", "Some polarisation reaches 1 per μm at 2.26 eV, and at 2.56 eV all of them do, a spread of 0.30 eV. The first polarisation lies at 37° from c and the last at 9° from a, 85° apart.", "Up to 9 eV, the mean ε₂, smoothed by 0.1 eV, has a peak of 24 at 5.6 eV.", "The mean index rises by 0.5251 from 656 to 486 nm, for an Abbe number of 6.0, which doesn't count, since the crystal absorbs at or near those wavelengths.", "Sunlight (AM1.5G) offers 16.8 mA/cm² above the band gap of 1.91 eV, of which a film 500 nm thick on a mirror, with no reflection at its front, absorbs 9.7 by direct transitions. With only the radiative loss of a perfect absorber with that gap, a film's efficiency would be 14.2%.", "If this gap lies between the filled and the empty d levels of Fe, HSE06 may overstate it, since in pyrite it sets such levels over 1 eV farther apart than GW does (Zhang and Jiang, 2021, Front. Chem. 9, 747972). The onsets would then be too high, and the index too low.", "The remaining notes are on the crystal's structure and ground state.", "The crystal lies 14 meV per atom above another structure of this formula, a measured one (COD 1539808) in space group C2/c too but with its atoms arranged differently.", "At its size, the gap in r²SCAN is typically 20 to 40% too narrow, by our tests, and can be under half the real one."]}, "run_times": {"this_property": ["HSE06 single point with band energies (10 atoms, 108 k-points, bands at 9 k-points): 17 s on 16 vCPUs (AMD EPYC).", "r²SCAN single point with independent-particle optics (10 atoms, 108 k-points, 78 bands, k·p interpolation between the k-points): 41 s on 4 vCPUs (AMD EPYC).", "r²SCAN single point with independent-particle optics (10 atoms, 108 k-points, 1 k-point for the optics, 24 empty bands): 12 s on 4 vCPUs (AMD EPYC).", "Together these used 8.1 vCPU-minutes."]}}